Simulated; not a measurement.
{"formula": "Pd2TiSn", "space_group": "Fm-3m", "property": "relaxed structure and ground state", "method": {"name": "vdW-DF3-opt2", "program": "VASP 6.6.1", "in_general": "The crystal is relaxed with density functional theory in VASP, a plane-wave PAW code, using vdW-DF3-opt2, a nonlocal van der Waals functional, with spin. DFT starts from a learned potential's guess (PET-MAD or PET-OMat) where that lies near the starting structure, and from the starting structure too where the guess goes far. A few collinear magnetic orders are tried wherever a moment survives, and the relaxation keeps the starting symmetry unless such an order lowers it. All this is at 0 K, for perfectly ordered crystals, without zero-point energy, spin–orbit coupling or a Hubbard U. VASP gives the energies, forces and stresses, and our own optimiser moves the atoms and the cell, with the stress corrected for the finite cutoff."}, "values": {"volume_Å3_per_atom": 16.52, "density_g_per_cm3": 9.53, "formation_energy_eV_per_atom": -0.606, "band_gap_eV": 0.0, "magnetic_order": "none"}, "structure": {"cell": {"a": 6.418}, "sites": [["Pd", "8c", 0.25, 0.25, 0.25], ["Ti", "4a", 0, 0, 0], ["Sn", "4b", 0.5, 0.5, 0.5]], "relaxed_in": "vdW-DF3-opt2", "starting_structure": "a calculated one from the Materials Cloud three-dimensional crystals database, as copied in the data set Massive Atomic Diversity", "before_relaxation": {"space_group": "Fm-3m", "cell": {"a": 6.374}, "sites": [["Pd", "8c", 0.25, 0.25, 0.25], ["Ti", "4a", 0, 0, 0], ["Sn", "4b", 0.5, 0.5, 0.5]]}}, "notes_on_the_results": {"notes": ["Relaxed Pd₂TiSn: space group Fm-3m, 4 atoms in the primitive cell, 16.52 Å³ per atom, 9.53 g/cm³", "Neighbours: Pd has 4 Ti at 2.78 Å, 4 Sn at 2.78 Å and 6 Pd at 3.21 Å. Ti has 8 Pd at 2.78 Å and 6 Sn at 3.21 Å. Sn has 8 Pd at 2.78 Å and 6 Ti at 3.21 Å.", "Formation energy: −0.606 eV per atom, from fcc Pd (space group Fm-3m, ferromagnetic in vdW-DF3-opt2, unlike the real metal), ω-Ti (space group P6/mmm; vdW-DF3-opt2 puts this form 12 meV per atom lower than hcp Ti) and white Sn (space group I4_1/amd; vdW-DF3-opt2 puts this form 13 meV per atom lower than grey Sn).", "Magnetism: no moments. No lower state came from starting with parallel spins.", "Band gap (vdW-DF3-opt2): none, so it is a metal. The density of states at the Fermi level, averaged over about 0.1 eV, is 0.62 per eV per atom."]}, "run_times": {"this_calculation": ["VASP, vdW-DF3-opt2 single point, 3 runs (4 atoms, light settings): from 26 s (7×7×7 k-mesh) to 47 s (4×4×4 k-mesh, spin-polarised) on 16 vCPUs, summing to 1.8 min.", "The learned potential PET-OMat, finite-difference Hessian to precondition DFT's relaxation, 2 runs (4 atoms): 7 to 8 s each on 4 vCPUs (Intel Xeon).", "VASP, vdW-DF3-opt2 relaxation, 2 runs (4 atoms, 3 steps): 67 s (7×7×7 k-mesh) and 2.2 min (12×12×12 k-mesh) on 16 vCPUs.", "VASP, vdW-DF3-opt2 single point with band energies (4 atoms, 9×9×9 k-mesh, bands at 72 k-points): 1.7 min on 16 vCPUs (AMD EPYC).", "Together these used 1.8 vCPU-hours."]}}